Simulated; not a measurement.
{"material": "amorphous SiO₂/largely crystalline HfO₂ with an oxide layer of 50% Lu and 50% Sr", "family": "dipole layers between amorphous silica and largely crystalline hafnia", "design": {"dopant": "Sr", "codopant": "Lu", "share": 50}, "added_cations_1e14_per_cm2": {"Lu": 3.63, "Sr": 3.63}, "method": "Learned potentials made this structure. NEP89 quenched the two films, and PET-MAD relaxed them, and then, with every mass set to 25 u, melted the middle of the stack at 5000 K, held it at 3200 K for 4.5 ps, cooled it to 1400 K in 9 ps and then to 100 K, and relaxed it. r²SCAN at 500 eV (PAW, Γ point, dipole correction) then relaxed it for up to 12 steps, towards 0.12 eV/Å. Atoms tagged 0 stayed where the potentials put them, and those tagged 2 moved as one body. The undoped stacks' and crystalline oxides' values were calculated beforehand in the DFT code, with the same PAW files. A threshold shift is the vacuum step of a blank, which is the same stack with a layer of HfO₂, less this stack's.", "check_against_measurements": "This method missed its check: for six elements, differences between mean shifts were 0.32 V off, where 0.25 was allowed and predicting no change gives 0.44. That supports a large change's direction, and not its size. The other quantities are unchecked. No measured shift was compared for Lu. Measured with Sr alone, in other stacks: the most negative of five caps of unknown dose (Kirsch et al., Applied Physics Letters, 2008), whose shifts were 0.25 to 0.6 V in size (Sivasubramani et al., VLSI Symposium 2007).", "limits": "There is no silicon channel, gate metal or fixed charge, and the layer was put at the interface by hand. The potentials have no explicit long-range electrostatics. PET-MAD's energies favour large dipoles more than r²SCAN's do, so it probably exaggerates differences between layers. The slab's free faces can set its gap. The melt's height is fixed by an assumed volume for each oxide, which the added thickness mostly repeats.", "note": "This is one small glass. Its step scatters from glass to glass by 0.6 to 1.2 V, depending on the layer, so only the mean of many is a prediction. A state's shares are as the DFT code divides it among the atoms, and another division would give other shares.", "zero_of_the_shifts": "The blank only adds HfO₂ to HfO₂, which should shift nothing, yet its vacuum step lies 0.26 ± 0.05 V from that of the stack with no layer, for an unknown cause. So the zero of these shifts is unsure by about that much, and those from the blank were mostly more negative than the measured ones.", "threshold_shift_of_all_cells_V": {"mean": -0.801, "standard_error": 0.08, "cells": 128, "mean_from_the_stack_with_no_layer": -0.537}, "r2SCAN": {"vacuum_step_hafnia_less_silica_eV": -2.31, "slab_gap_eV": 3.059, "highest_filled_state_shares": {"Si": 0.04, "O": 0.94, "Hf": 0.0, "Sr": 0.02, "Lu": 0.0}, "lowest_empty_state_shares": {"Si": 0.0, "O": 0.42, "Hf": 0.57, "Sr": 0.01, "Lu": 0.0}, "threshold_shift_V": 0.906, "largest_force_left_eV_per_angstrom": 0.047, "dopants": {"Lu": {"effective_coordination_number": 5.13, "oxygen_bond_angstrom": 2.195, "share_of_its_oxygens_on_Si": 0.53, "share_of_its_oxygens_on_Hf": 0.59}, "Sr": {"effective_coordination_number": 4.98, "oxygen_bond_angstrom": 2.529, "share_of_its_oxygens_on_Si": 0.48, "share_of_its_oxygens_on_Hf": 0.57}}, "Si_O_Si_bridges": 41, "oxygens_on_one_Si": 14, "O_O_bonds": 0}, "structure_from_the_learned_potentials": {"cell_angstrom": [10.5, 10.5, 29.0], "elements": "Si O Si O O Si Si O Si O O O O Si O Si O O O O Si O Si O O Si Si Si O O O O Si O O Si O O O Si O O O Si O Si O O O O O O O Si Si O O O O O O O Si Si Si O Si O O Si O O O Hf O O O Hf Hf O Hf O O O O O O O O O O Hf O O O Hf O O O Hf O O O O O Hf O O O Hf O Hf O Hf Hf O Hf O O O O O Hf Hf O Hf Hf O O O Hf O Hf Hf O O Hf O O O Hf O Hf Hf Sr Lu O Lu O O O Sr O Sr Lu O Lu O O Sr O O", "tags": "000011000110111111111010000111101010110101001101010011001110000000001100122111212212122122211111112122112221221221221211122211112212211221222111111111111111111111", "positions_angstrom": [[4.75, 7.036, 8.78], [2.42, 5.132, 6.034], [0.911, 1.338, 6.298], [9.968, 1.146, 5.53], [6.799, 9.218, 11.506], [7.212, 5.56, 9.408], [4.015, 5.354, 6.411], [6.361, 6.863, 8.99], [9.177, 10.267, 5.962], [10.086, 7.586, 9.782], [6.002, 1.149, 12.341], [8.077, 5.046, 8.132], [9.682, 3.997, 13.368], [5.083, 1.078, 13.646], [6.233, 4.477, 10.091], [0.556, 8.142, 12.518], [2.48, 4.046, 10.598], [5.539, 5.844, 12.355], [4.493, 1.105, 9.588], [1.96, 8.91, 9.649], [1.568, 4.787, 9.516], [4.184, 5.686, 8.02], [2.909, 8.353, 10.856], [8.884, 2.545, 8.244], [4.571, 6.675, 5.623], [6.017, 2.934, 6.386], [1.333, 4.062, 6.627], [7.034, 0.264, 11.41], [3.328, 9.367, 12.006], [7.455, 5.359, 14.409], [1.822, 7.389, 11.708], [9.097, 10.41, 7.602], [8.094, 4.064, 13.704], [2.568, 8.235, 5.642], [1.776, 3.526, 13.608], [8.727, 3.839, 7.271], [9.9, 6.977, 12.286], [7.05, 0.965, 9.905], [7.56, 3.459, 6.182], [9.741, 6.325, 10.754], [10.188, 4.301, 6.634], [7.799, 2.96, 14.91], [1.618, 2.688, 5.792], [0.97, 7.788, 8.995], [1.774, 6.353, 9.046], [9.978, 0.549, 11.624], [4.386, 8.223, 7.719], [0.129, 9.573, 11.891], [6.209, 0.022, 7.638], [9.998, 0.811, 10.03], [0.701, 8.116, 7.46], [10.209, 9.089, 5.442], [0.089, 5.008, 10.298], [0.318, 2.848, 13.614], [6.171, 10.5, 6.008], [0.667, 1.459, 7.898], [8.178, 6.022, 10.645], [4.667, 3.492, 11.991], [4.068, 7.404, 10.223], [5.818, 1.536, 5.547], [7.659, 10.104, 5.432], [1.819, 3.884, 8.149], [4.148, 8.184, 6.096], [5.887, 1.155, 8.748], [1.2, 8.951, 6.156], [4.926, 4.071, 5.994], [9.696, 1.158, 8.488], [5.078, 9.391, 5.507], [0.343, 1.676, 12.442], [5.946, 4.429, 11.712], [1.77, 10.483, 6.168], [5.759, 2.565, 7.957], [1.758, 7.867, 19.94], [4.434, 2.419, 23.143], [0.434, 9.423, 21.555], [4.312, 3.822, 19.754], [9.481, 3.914, 19.994], [10.452, 8.866, 19.321], [7.1, 7.669, 22.04], [7.992, 7.9, 15.569], [4.437, 5.918, 23.142], [3.291, 0.67, 23.565], [9.498, 0.24, 19.506], [5.733, 7.668, 23.513], [7.467, 2.093, 17.877], [0.436, 5.921, 21.555], [5.685, 9.422, 21.557], [8.626, 4.622, 17.25], [0.481, 4.169, 23.51], [8.21, 2.419, 21.752], [8.213, 5.92, 21.75], [8.639, 5.337, 19.059], [9.127, 0.585, 16.678], [3.664, 6.476, 18.578], [10.177, 6.72, 18.916], [5.353, 5.382, 18.963], [6.918, 0.718, 19.944], [1.721, 4.151, 19.811], [8.541, 4.17, 23.563], [8.939, 2.664, 16.542], [5.682, 2.421, 21.556], [3.292, 7.67, 23.564], [3.483, 7.792, 15.064], [5.592, 3.871, 17.67], [0.431, 2.418, 21.552], [9.686, 2.418, 23.14], [3.29, 4.17, 23.568], [0.889, 9.317, 17.708], [5.732, 4.168, 23.512], [9.689, 9.418, 23.143], [4.388, 1.254, 19.041], [9.685, 5.918, 23.14], [0.484, 0.67, 23.512], [5.974, 2.453, 19.327], [1.849, 4.17, 22.039], [2.962, 9.42, 21.753], [3.112, 9.527, 14.054], [5.685, 5.919, 21.555], [8.679, 8.644, 18.22], [6.174, 9.461, 17.725], [0.059, 2.508, 17.848], [8.543, 0.671, 23.567], [4.436, 9.42, 23.142], [7.099, 0.67, 22.042], [5.558, 6.33, 16.809], [7.862, 0.067, 18.207], [3.524, 6.344, 16.347], [6.936, 4.24, 19.915], [2.96, 2.42, 21.754], [2.963, 5.918, 21.753], [2.86, 2.539, 19.032], [5.732, 0.671, 23.514], [1.849, 0.669, 22.038], [7.008, 7.767, 17.186], [0.072, 2.278, 15.139], [8.211, 9.42, 21.759], [1.851, 7.67, 22.039], [1.624, 1.086, 19.809], [8.542, 7.667, 23.566], [0.483, 7.671, 23.511], [7.098, 4.17, 22.039], [7.0, 6.681, 19.031], [1.634, 6.033, 19.065], [10.2, 2.114, 19.714], [6.993, 7.589, 13.178], [5.982, 4.207, 15.618], [5.037, 10.086, 14.312], [3.02, 2.524, 15.031], [3.845, 4.728, 15.259], [8.474, 0.646, 12.134], [1.04, 8.381, 14.022], [3.146, 5.355, 12.652], [3.507, 1.256, 13.128], [10.322, 7.589, 16.064], [0.873, 0.756, 16.742], [7.287, 3.743, 12.352], [3.482, 2.121, 11.056], [2.254, 0.348, 15.229], [2.554, 2.331, 17.121], [4.266, 9.438, 19.435], [1.635, 6.084, 17.053], [5.172, 2.275, 14.774]]}, "structure_after_r2SCAN": {"cell_angstrom": [10.5, 10.5, 29.0], "elements": "Si O Si O O Si Si O Si O O O O Si O Si O O O O Si O Si O O Si Si Si O O O O Si O O Si O O O Si O O O Si O Si O O O O O O O Si Si O O O O O O O Si Si Si O Si O O Si O O O Hf O O O Hf Hf O Hf O O O O O O O O O O Hf O O O Hf O O O Hf O O O O O Hf O O O Hf O Hf O Hf Hf O Hf O O O O O Hf Hf O Hf Hf O O O Hf O Hf Hf O O Hf O O O Hf O Hf Hf Sr Lu O Lu O O O Sr O Sr Lu O Lu O O Sr O O", "tags": "000011000110111111111010000111101010110101001101010011001110000000001100122111212212122122211111112122112221221221221211122211112212211221222111111111111111111111", "positions_angstrom": [[4.75, 7.036, 8.78], [2.42, 5.132, 6.034], [0.911, 1.338, 6.298], [9.968, 1.146, 5.53], [7.036, 9.164, 11.414], [7.21, 5.557, 9.393], [4.015, 5.354, 6.411], [6.361, 6.863, 8.99], [9.177, 10.267, 5.962], [10.088, 7.566, 9.777], [6.145, 1.041, 12.314], [8.077, 5.046, 8.132], [9.833, 3.797, 13.134], [5.218, 0.91, 13.588], [6.244, 4.446, 10.037], [0.617, 8.041, 12.493], [2.515, 4.085, 10.582], [5.658, 5.707, 12.357], [4.502, 1.083, 9.598], [1.974, 8.898, 9.648], [1.585, 4.794, 9.498], [4.184, 5.686, 8.02], [2.918, 8.295, 10.825], [8.884, 2.545, 8.244], [4.571, 6.675, 5.623], [6.017, 2.934, 6.386], [1.333, 4.062, 6.627], [7.18, 0.224, 11.349], [3.373, 9.283, 11.972], [7.682, 5.17, 14.256], [1.858, 7.302, 11.657], [9.097, 10.41, 7.602], [8.258, 3.87, 13.515], [2.568, 8.235, 5.642], [1.945, 3.422, 13.435], [8.727, 3.839, 7.271], [9.949, 6.888, 12.27], [7.092, 0.966, 9.869], [7.56, 3.459, 6.182], [9.754, 6.284, 10.719], [10.188, 4.301, 6.634], [7.978, 2.753, 14.709], [1.618, 2.688, 5.792], [0.97, 7.788, 8.995], [1.78, 6.358, 9.032], [10.084, 0.45, 11.563], [4.386, 8.223, 7.719], [0.168, 9.464, 11.881], [6.209, 0.022, 7.638], [10.054, 0.697, 9.98], [0.701, 8.116, 7.46], [10.209, 9.089, 5.442], [0.086, 4.974, 10.242], [0.507, 2.712, 13.433], [6.171, 10.5, 6.008], [0.667, 1.459, 7.898], [8.181, 6.006, 10.64], [4.733, 3.384, 11.938], [4.085, 7.347, 10.23], [5.818, 1.536, 5.547], [7.659, 10.104, 5.432], [1.819, 3.884, 8.149], [4.148, 8.184, 6.096], [5.887, 1.155, 8.748], [1.2, 8.951, 6.156], [4.926, 4.071, 5.994], [9.696, 1.158, 8.488], [5.078, 9.391, 5.507], [0.586, 1.539, 12.274], [6.017, 4.306, 11.653], [1.77, 10.483, 6.168], [5.759, 2.565, 7.957], [1.996, 7.574, 19.716], [4.685, 2.11, 22.906], [0.684, 9.114, 21.317], [4.569, 3.526, 19.548], [9.729, 3.673, 19.828], [10.684, 8.586, 19.107], [7.351, 7.36, 21.803], [8.173, 7.667, 15.387], [4.687, 5.609, 22.905], [3.542, 0.361, 23.328], [9.746, -0.034, 19.261], [5.984, 7.359, 23.275], [7.744, 1.827, 17.699], [0.687, 5.612, 21.317], [5.935, 9.113, 21.319], [8.86, 4.393, 17.053], [0.732, 3.86, 23.272], [8.461, 2.11, 21.514], [8.463, 5.611, 21.512], [8.856, 5.064, 18.872], [9.355, 0.335, 16.432], [3.863, 6.154, 18.423], [10.389, 6.447, 18.747], [5.59, 5.096, 18.768], [7.171, 0.42, 19.715], [1.95, 3.836, 19.614], [8.791, 3.86, 23.325], [9.145, 2.43, 16.317], [5.932, 2.112, 21.319], [3.543, 7.361, 23.327], [3.626, 7.585, 14.97], [5.865, 3.598, 17.466], [0.682, 2.109, 21.314], [9.936, 2.109, 22.902], [3.54, 3.861, 23.33], [1.12, 9.02, 17.498], [5.982, 3.859, 23.275], [9.939, 9.109, 22.906], [4.63, 0.954, 18.817], [9.936, 5.609, 22.902], [0.735, 0.361, 23.274], [6.212, 2.158, 19.09], [2.1, 3.861, 21.801], [3.213, 9.111, 21.515], [3.265, 9.343, 14.0], [5.935, 5.61, 21.318], [8.915, 8.366, 17.999], [6.402, 9.202, 17.508], [0.232, 2.285, 17.643], [8.793, 0.362, 23.33], [4.687, 9.111, 22.904], [7.35, 0.36, 21.804], [5.753, 6.077, 16.658], [8.11, -0.204, 17.965], [3.71, 6.12, 16.222], [7.18, 3.94, 19.697], [3.21, 2.111, 21.516], [3.214, 5.609, 21.515], [3.108, 2.243, 18.863], [5.983, 0.362, 23.276], [2.099, 0.36, 21.8], [7.223, 7.505, 17.004], [0.291, 2.122, 14.95], [8.462, 9.111, 21.521], [2.101, 7.36, 21.801], [1.835, 0.786, 19.562], [8.792, 7.358, 23.329], [0.734, 7.362, 23.273], [7.349, 3.86, 21.801], [7.23, 6.418, 18.871], [1.836, 5.728, 18.883], [10.395, 1.865, 19.495], [7.231, 7.436, 12.993], [6.155, 4.025, 15.415], [5.179, 9.906, 14.229], [3.152, 2.394, 14.902], [4.0, 4.535, 15.116], [8.604, 0.672, 12.093], [1.149, 8.246, 13.982], [3.277, 5.321, 12.589], [3.65, 1.122, 13.077], [10.488, 7.294, 15.912], [1.062, 0.504, 16.628], [7.384, 3.593, 12.198], [3.427, 2.079, 11.051], [2.454, 0.17, 15.155], [2.736, 2.137, 16.983], [4.491, 9.135, 19.162], [1.824, 5.798, 16.887], [5.314, 2.084, 14.732]]}, "run_times": ["melt and quench of 2 cells with the learned potential PET-MAD, 64 runs (162 atoms): 1,963 to 6,374 s each on 4 vCPUs (AMD EPYC, Intel Xeon).", "r²SCAN relaxation, 128 runs (162 atoms): 132 to 959 s each on 16 vCPUs (AMD EPYC, Intel Xeon).", "HSE06 single point, 4 runs (162 atoms): 443 to 1,154 s each on 16 vCPUs (AMD EPYC, Intel Xeon)."]}